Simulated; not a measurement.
{"formula": "IrTlPbH6", "space_group": "P3m1", "property": "refractive index and optical absorption", "method": {"name": "r²SCAN by independent particles, moved to HSE06's gap, without excitons, local fields, phonons or spin–orbit coupling", "program": "dft", "known_error": "In our tests on 54 crystals with direct gaps over 1.2 eV, it missed the refractive index measured below the gap by 3% on average, while Abbe numbers were about a quarter too high, and absorption near the edge was often only half the measured."}, "notes": ["Local fields would lower the index and the absorption most for light polarised perpendicular to its layers. In our tests on four layered semiconductors, that index less the one within the layers was 0.2 to 0.6 too high, so a large birefringence may be half the real one, and a small one many times too small or of the wrong sign. If p, d or f levels of Ir, Tl and Pb form a band edge, spin–orbit coupling mixes them, which can brighten a weak or forbidden transition, though not one that parity forbids.", "If this gap lies between the filled and the empty d levels of Ir, excitations within that shell can absorb light far below it.", "The onsets share the error of HSE06's gap. In our tests on nine compounds of Pd, Pt or Ir without moments, none an oxide, fluoride or chloride, HSE06 missed the measured gap by 0.3 eV on average, either way.", "Coordinates of k are in the reciprocal axes of the conventional cell.", "The remaining notes are on the crystal's structure and ground state.", "The gap in r²SCAN is typically 20 to 30% too narrow, by our tests.", "With spin–orbit coupling a gap in r²SCAN is usually too narrow, so it needn't be nearer the real one than the gap without."], "caution": "Some of these results are doubtful; see the notes after them.", "values": {"refractive_index_at_long_wavelengths": 2.57, "electronic_permittivity": 6.63, "refractive_index_at_589_nm": 2.79, "refractive_index_at_589_nm_by_polarisation": {"across c": 2.86, "along c": 2.66}, "birefringence_at_long_wavelengths": 0.183, "birefringence_at_589_nm": 0.197, "abbe_number": 7.8, "onset_of_direct_absorption_at_1_per_μm_eV": 2.88, "onset_above_band_gap_eV": 0.04, "onset_of_direct_absorption_at_10_per_μm_eV": 2.98, "direct_absorption_at_589_nm_per_μm": 0, "efficiency_of_an_ideal_solar_cell_0.5_μm_thick_by_direct_absorption_percent": 5.9}, "structure": {"cell": {"a": 5.007, "c": 5.516}, "sites": [["Ir", "1a", 0, 0, 0], ["Tl", "1b", "1/3", "2/3", 0.3449], ["Pb", "1c", "2/3", "1/3", 0.8129], ["H", "3d", 0.158, 0.842, 0.8305], ["H", "3d", 0.8466, 0.1534, 0.1848]], "relaxed_in": "r²SCAN", "starting_structure": "a calculated one from the Alexandria database"}, "ground_state": {"method": "r²SCAN", "program": "dft", "energy_above_hull_meV_per_atom": 0, "magnetic_order": "none"}, "notes_on_the_results": {"notes": ["Every transition is moved up by 0.44 eV, which makes the least direct gap 2.88 eV, as in HSE06. The band gap in HSE06 is 2.85 eV, and without phonons nothing is absorbed between the two.", "The transition across r²SCAN's least direct gap, at a point near k = (0.38, 0, 0.2), is weak: its Kane energy 2|p|²/m is 0.57 eV, as a mean over polarisations (0.81 across c and 0.09 along c). The first transition at that point whose mean Kane energy is 1 eV or more lies 1.80 eV higher. But absorption is strong just above that gap, so the transition across the least direct gap doesn't describe the edge.", "The polarisations' onsets lie close together: their spread, from where one reaches 1 per μm to where all do, is 0.03 eV.", "Up to 10 eV, the mean ε₂, smoothed by 0.1 eV, has peaks of 4.6 at 3.4 eV, 12 at 5.2 eV and 9.4 at 6.1 eV.", "Sunlight (AM1.5G) offers 2.8 mA/cm² above the band gap of 2.85 eV, of which a film 500 nm thick on a mirror, with no reflection at its front, absorbs 2.5. With only the radiative loss of a perfect absorber with that gap, a film's efficiency would be 5.9%.", "Spin–orbit coupling, which is left out, narrows the least direct gap by 0.21 eV, and may move the onsets by as much. The Abbe number would be lower, with the edge so near to blue light. A solar cell's efficiency could be far from this one."]}, "run_times": {"this_property": ["HSE06 single point with band energies (9 atoms, 100 k-points, bands at 8 k-points): 20 s on 16 vCPUs (Intel Xeon).", "r²SCAN single point with independent-particle optics (9 atoms, 144 k-points, 57 bands, k·p interpolation between the k-points): 57 s on 4 vCPUs (Intel Xeon).", "r²SCAN single point with independent-particle optics (9 atoms, 144 k-points, 1 k-point for the optics, 19 empty bands): 6 s on 4 vCPUs (Intel Xeon).", "Together these used 9.5 vCPU-minutes."]}}